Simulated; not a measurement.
{"formula": "HfRuPtGa", "space_group": "I-4m2", "property": "relaxed structure and formation energy", "method": {"name": "r²SCAN", "program": "dft", "known_error": "On alloys and other crystals with few anions or none in our tests, it missed measured formation enthalpies by 0.05 eV per atom and volumes by 1.5% on average. Its competing phases and elements may have used any of our builds. Put on one zero, their energies agreed within 0.13 meV per atom in nine of ten, but about one magnetic run in fifty ended in another state."}, "notes": ["A learned potential took the relaxation's first steps, and DFT finished it. No distortion of lower symmetry was looked for, except any that an order of spins or orbitals brings, so the crystal may be unstable against one.", "The values with spin–orbit coupling rest on a further run, with no atom moved. All the others leave it out.", "The hull is built from a list of measured and predicted phases of these elements, in the same method. Most of those were relaxed by a learned potential and then loosely by DFT, which in a few left the potential's cell as it was.", "In our tests the cohesive energies of 22 transition metals missed by 0.4 eV per atom on average, and a compound carries its elements' errors in proportion.", "The states at the Fermi level are averaged over about 0.1 eV.", "Our list of phases has no other structure of this formula, so none was compared."], "values": {"formation_energy_eV_per_atom": -0.826, "energy_above_hull_meV_per_atom": 41, "cohesive_energy_eV_per_atom": 6.12, "band_gap_eV": 0.0, "states_at_fermi_level_per_eV_per_atom": 0.22, "unenhanced_sommerfeld_coefficient_mJ_per_K2_per_mol_of_atoms": 0.53, "density_g_per_cm3": 14.42, "volume_Å3_per_atom": 15.67, "magnetic_order": "none", "formation_energy_with_spin_orbit_eV_per_atom": -0.821, "band_gap_with_spin_orbit_eV": 0.0, "states_at_fermi_level_with_spin_orbit_per_eV_per_atom": 0.23, "dimensions_of_bonding": 3, "is_polar": false, "nearest_neighbours_Å": {"Hf–Pt": 2.75, "Hf–Ru": 2.75, "Ru–Ga": 2.75}, "neighbours": {"Hf": "4 Ru at 2.75 Å, 4 Pt at 2.75 Å and 4 Ga at 2.97 Å [cuboctahedron]", "Ru": "4 Hf at 2.75 Å, 4 Ga at 2.75 Å and 4 Pt at 2.97 Å [cuboctahedron]", "Pt": "4 Hf at 2.75 Å, 4 Ga at 2.75 Å and 4 Ru at 2.97 Å [cuboctahedron]", "Ga": "4 Ru at 2.75 Å, 4 Pt at 2.75 Å and 4 Hf at 2.97 Å [cuboctahedron]"}, "lowest_mixture_of_other_formulas": [{"formula": "Pt2HfGa", "space_group": "P6_3/mmc", "share_of_atoms": 0.5, "formation_energy_eV_per_atom": -1.076, "structure_is_from": "Alexandria"}, {"formula": "HfRu3Ga2", "space_group": "P-3m1", "share_of_atoms": 0.3, "formation_energy_eV_per_atom": -0.582, "structure_is_from": "Alexandria"}, {"formula": "Hf3Ru4Ga", "space_group": "R-3m", "share_of_atoms": 0.2, "formation_energy_eV_per_atom": -0.774, "structure_is_by_analogy": true}], "energy_above_that_mixture_meV_per_atom": 41}, "structure": {"cell": {"a": 4.205, "c": 7.093}, "sites": [["Hf", "2a", 0, 0, 0], ["Ru", "2c", 0, 0.5, 0.25], ["Pt", "2d", 0, 0.5, 0.75], ["Ga", "2b", 0, 0, 0.5]], "relaxed_in": "r²SCAN", "before_relaxation": {"source": "a calculated one from the Alexandria database", "space_group": "I-4m2", "cell": {"a": 4.223, "c": 7.176}, "sites": [["Hf", "2a", 0, 0, 0], ["Ru", "2c", 0, 0.5, 0.25], ["Pt", "2d", 0, 0.5, 0.75], ["Ga", "2b", 0, 0, 0.5]]}}, "notes_on_the_results": {"notes": ["The formation energy is relative to hcp Hf, hcp Ru, fcc Pt and α-Ga.", "No lower state came from starting with parallel spins."]}, "run_times": {"relaxation_and_ground_state": ["The learned potential PET-MAD, first guess at the structure, which DFT may not use (4 atoms): 12 s on 4 vCPUs (AMD EPYC).", "r²SCAN single point, 4 runs (4 atoms): from 9 s (600 k-points, light settings) to 14 s (600 k-points, spin-polarised, light settings) on 4 vCPUs (AMD EPYC), summing to 44 s.", "r²SCAN relaxation (4 atoms, 600 k-points, 5 steps): 16 s on 4 vCPUs (AMD EPYC).", "r²SCAN relaxation (4 atoms, 3,456 k-points, 4 steps): 11 s on 16 vCPUs (AMD EPYC).", "r²SCAN single point with band energies (4 atoms, 800 k-points, bands at 301 k-points): 16 s on 4 vCPUs (AMD EPYC).", "r²SCAN single point with density of states (4 atoms, 14×14×14 k-mesh): 28 s on 4 vCPUs (AMD EPYC).", "r²SCAN+SOC single point with density of states (4 atoms, 14×14×14 k-mesh): 29 s on 16 vCPUs (AMD EPYC).", "Together these used 18 vCPU-minutes."]}}